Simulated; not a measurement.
{"series": "A free film of monoclinic (P2₁/c) Hf0.5Zr0.5O2 with (010) faces, 6 layers of cations thick, at its crystal's own lattice, with n × (HF taken up) on each face of the cell", "what_changes": "the number n", "about": "These values are gathered from the members' own records, and the series may have further members that aren't given here. A pair of members is compared in the methods that have both. The methods disagree on it if two put it in opposite orders, each by more than any stated margin, and it's otherwise too close to tell if one is within that margin. Signs are counted likewise. A percentage is null where the mean size is within the margin. Agreement between methods doesn't show that they're right.", "quantities": [{"quantity": "the mean surface energy of its two faces, against free HF at 0 K, in J/m²", "methods_and_checks": ["Single points, in VASP unless another code is named, on r²SCAN+rVV10 structures that the learned potential PET-MAD searched, at 0 K with static nuclei. One-shot HSE06 is HSE06's energy and levels on r²SCAN+rVV10's orbitals, without self-consistency. It hasn't been checked against measurements. A search with twice the effort, from another seed, found a lower form, by over 0.02 J/m², in 3 of 34 films with an ending or moved ions that keep their phase. The largest gain was 0.09 J/m², or 8% of their mean surface energy. The records give the forms so found, but a film with no such start may have missed as much."], "members": [{"member": "n = 1", "r²SCAN+rVV10": 0.47, "r²SCAN": 0.306, "PBEsol": 0.312, "LDA": 0.32, "one-shot HSE06": 0.313, "HSE06": 0.31}, {"member": "n = 2", "r²SCAN+rVV10": -0.863, "r²SCAN": -0.949, "PBEsol": -0.861, "LDA": -1.108, "one-shot HSE06": -0.833, "HSE06": -0.838}], "agreement": {"margin": 0.02, "all methods": {"on_each_member's_sign": {"agree": 2, "disagree": 0}, "on_each_pair's_order": {"agree": 1, "disagree": 0}}, "r²SCAN against r²SCAN+rVV10": {"on_each_member's_sign": {"agree": 2, "disagree": 0}, "on_each_pair's_order": {"agree": 1, "disagree": 0}, "mean_difference": -0.125, "mean_absolute_difference_as_percent_of_the_mean_size": 18.8, "mean_absolute_difference_in_changes_between_members_as_percent_of_their_mean_size": 5.9}, "PBEsol against r²SCAN+rVV10": {"on_each_member's_sign": {"agree": 2, "disagree": 0}, "on_each_pair's_order": {"agree": 1, "disagree": 0}, "mean_difference": -0.078, "mean_absolute_difference_as_percent_of_the_mean_size": 12.0, "mean_absolute_difference_in_changes_between_members_as_percent_of_their_mean_size": 12.0}, "LDA against r²SCAN+rVV10": {"on_each_member's_sign": {"agree": 2, "disagree": 0}, "on_each_pair's_order": {"agree": 1, "disagree": 0}, "mean_difference": -0.198, "mean_absolute_difference_as_percent_of_the_mean_size": 29.6, "mean_absolute_difference_in_changes_between_members_as_percent_of_their_mean_size": 7.1}, "one-shot HSE06 against r²SCAN+rVV10": {"on_each_member's_sign": {"agree": 2, "disagree": 0}, "on_each_pair's_order": {"agree": 1, "disagree": 0}, "mean_difference": -0.0635, "mean_absolute_difference_as_percent_of_the_mean_size": 14.0, "mean_absolute_difference_in_changes_between_members_as_percent_of_their_mean_size": 14.0}, "HSE06 against r²SCAN+rVV10": {"on_each_member's_sign": {"agree": 2, "disagree": 0}, "on_each_pair's_order": {"agree": 1, "disagree": 0}, "mean_difference": -0.0675, "mean_absolute_difference_as_percent_of_the_mean_size": 13.9, "mean_absolute_difference_in_changes_between_members_as_percent_of_their_mean_size": 13.9}}}, {"quantity": "the film's energy over the compound's usual crystal, against free HF at 0 K, in meV per cation", "methods_and_checks": ["Single points, in VASP unless another code is named, on r²SCAN+rVV10 structures that the learned potential PET-MAD searched, at 0 K with static nuclei. One-shot HSE06 is HSE06's energy and levels on r²SCAN+rVV10's orbitals, without self-consistency. It hasn't been checked against measurements. A search with twice the effort, from another seed, found a lower form, by over 0.02 J/m², in 3 of 34 films with an ending or moved ions that keep their phase. The largest gain was 0.09 J/m², or 8% of their mean surface energy. The records give the forms so found, but a film with no such start may have missed as much."], "members": [{"member": "n = 1", "r²SCAN+rVV10": 129.8, "r²SCAN": 84.7, "PBEsol": 86.2, "LDA": 88.3, "one-shot HSE06": 86.6, "HSE06": 85.7}, {"member": "n = 2", "r²SCAN+rVV10": -238.6, "r²SCAN": -262.1, "PBEsol": -237.8, "LDA": -306.0, "one-shot HSE06": -230.3, "HSE06": -231.5}], "agreement": {"margin": 3.0, "all methods": {"on_each_member's_sign": {"agree": 2, "disagree": 0}, "on_each_pair's_order": {"agree": 1, "disagree": 0}}, "r²SCAN against r²SCAN+rVV10": {"on_each_member's_sign": {"agree": 2, "disagree": 0}, "on_each_pair's_order": {"agree": 1, "disagree": 0}, "mean_difference": -34.3, "mean_absolute_difference_as_percent_of_the_mean_size": 18.6, "mean_absolute_difference_in_changes_between_members_as_percent_of_their_mean_size": 5.9}, "PBEsol against r²SCAN+rVV10": {"on_each_member's_sign": {"agree": 2, "disagree": 0}, "on_each_pair's_order": {"agree": 1, "disagree": 0}, "mean_difference": -21.4, "mean_absolute_difference_as_percent_of_the_mean_size": 12.1, "mean_absolute_difference_in_changes_between_members_as_percent_of_their_mean_size": 12.1}, "LDA against r²SCAN+rVV10": {"on_each_member's_sign": {"agree": 2, "disagree": 0}, "on_each_pair's_order": {"agree": 1, "disagree": 0}, "mean_difference": -54.5, "mean_absolute_difference_as_percent_of_the_mean_size": 29.6, "mean_absolute_difference_in_changes_between_members_as_percent_of_their_mean_size": 7.0}, "one-shot HSE06 against r²SCAN+rVV10": {"on_each_member's_sign": {"agree": 2, "disagree": 0}, "on_each_pair's_order": {"agree": 1, "disagree": 0}, "mean_difference": -17.5, "mean_absolute_difference_as_percent_of_the_mean_size": 14.0, "mean_absolute_difference_in_changes_between_members_as_percent_of_their_mean_size": 14.0}, "HSE06 against r²SCAN+rVV10": {"on_each_member's_sign": {"agree": 2, "disagree": 0}, "on_each_pair's_order": {"agree": 1, "disagree": 0}, "mean_difference": -18.5, "mean_absolute_difference_as_percent_of_the_mean_size": 13.9, "mean_absolute_difference_in_changes_between_members_as_percent_of_their_mean_size": 13.9}}}, {"quantity": "the film's gap, in eV", "methods_and_checks": ["Single points, in VASP unless another code is named, on r²SCAN+rVV10 structures that the learned potential PET-MAD searched, at 0 K with static nuclei. One-shot HSE06 is HSE06's energy and levels on r²SCAN+rVV10's orbitals, without self-consistency. The crystals' ionisation energies in HSE06, one-shot or self-consistent, against 9 from photoemission on oxides and GaN: 7% off on average (our mark is 10%), and 3 are too large in size; the changes between them are 71% off (mark 50%), and 24 of 27 go the right way. This missed our marks. A search with twice the effort, from another seed, found a lower form, by over 0.02 J/m², in 3 of 34 films with an ending or moved ions that keep their phase. The largest gain was 0.09 J/m², or 8% of their mean surface energy. The records give the forms so found, but a film with no such start may have missed as much. With hydrogen on the faces, the levels depend on which of several nearly tied arrangements is lowest. In 33 of our first 94 watered films with several forms, those within 0.1 eV of each other differed by over 0.5 eV in the vacuum's step, and by up to 1.9 eV, or 30% of an ionisation energy. One-shot gaps are wider than self-consistent ones by 10% in TiO2, 32% in CeO2, and within 5% of them in our other compounds that had both."], "members": [{"member": "n = 1", "r²SCAN+rVV10": 4.46, "one-shot HSE06": 5.67, "HSE06": 5.56}, {"member": "n = 2", "r²SCAN+rVV10": 4.44, "one-shot HSE06": 5.63, "HSE06": 5.53}], "agreement": {"margin": 0.05, "all methods": {"on_each_member's_sign": {"agree": 2, "disagree": 0}, "on_each_pair's_order": {"agree": 0, "disagree": 0, "too_close_to_tell": 1}}, "one-shot HSE06 against r²SCAN+rVV10": {"on_each_member's_sign": {"agree": 2, "disagree": 0}, "on_each_pair's_order": {"agree": 0, "disagree": 0, "too_close_to_tell": 1}, "mean_difference": 1.2, "mean_absolute_difference_as_percent_of_the_mean_size": 27.0, "mean_absolute_difference_in_changes_between_members_as_percent_of_their_mean_size": null}, "HSE06 against r²SCAN+rVV10": {"on_each_member's_sign": {"agree": 2, "disagree": 0}, "on_each_pair's_order": {"agree": 0, "disagree": 0, "too_close_to_tell": 1}, "mean_difference": 1.09, "mean_absolute_difference_as_percent_of_the_mean_size": 24.6, "mean_absolute_difference_in_changes_between_members_as_percent_of_their_mean_size": null}}}, {"quantity": "the crystal's ionisation energy through the film's faces, as their mean, in eV", "methods_and_checks": ["Single points, in VASP unless another code is named, on r²SCAN+rVV10 structures that the learned potential PET-MAD searched, at 0 K with static nuclei. One-shot HSE06 is HSE06's energy and levels on r²SCAN+rVV10's orbitals, without self-consistency. The crystals' ionisation energies in HSE06, one-shot or self-consistent, against 9 from photoemission on oxides and GaN: 7% off on average (our mark is 10%), and 3 are too large in size; the changes between them are 71% off (mark 50%), and 24 of 27 go the right way. This missed our marks. A search with twice the effort, from another seed, found a lower form, by over 0.02 J/m², in 3 of 34 films with an ending or moved ions that keep their phase. The largest gain was 0.09 J/m², or 8% of their mean surface energy. The records give the forms so found, but a film with no such start may have missed as much. With hydrogen on the faces, the levels depend on which of several nearly tied arrangements is lowest. In 33 of our first 94 watered films with several forms, those within 0.1 eV of each other differed by over 0.5 eV in the vacuum's step, and by up to 1.9 eV, or 30% of an ionisation energy. One-shot gaps are wider than self-consistent ones by 10% in TiO2, 32% in CeO2, and within 5% of them in our other compounds that had both."], "members": [{"member": "n = 1", "r²SCAN+rVV10": 7.84, "one-shot HSE06": 8.57, "HSE06": 8.59}, {"member": "n = 2", "r²SCAN+rVV10": 7.58, "one-shot HSE06": 8.31, "HSE06": 8.36}], "agreement": {"margin": 0.05, "all methods": {"on_each_member's_sign": {"agree": 2, "disagree": 0}, "on_each_pair's_order": {"agree": 1, "disagree": 0}}, "one-shot HSE06 against r²SCAN+rVV10": {"on_each_member's_sign": {"agree": 2, "disagree": 0}, "on_each_pair's_order": {"agree": 1, "disagree": 0}, "mean_difference": 0.73, "mean_absolute_difference_as_percent_of_the_mean_size": 9.5, "mean_absolute_difference_in_changes_between_members_as_percent_of_their_mean_size": 0.0}, "HSE06 against r²SCAN+rVV10": {"on_each_member's_sign": {"agree": 2, "disagree": 0}, "on_each_pair's_order": {"agree": 1, "disagree": 0}, "mean_difference": 0.765, "mean_absolute_difference_as_percent_of_the_mean_size": 9.9, "mean_absolute_difference_in_changes_between_members_as_percent_of_their_mean_size": 11.5}}}, {"quantity": "the energy of the change from the bare film, against free HF at 0 K, in eV for each (HF taken up)", "methods_and_checks": ["Single points, in VASP unless another code is named, on r²SCAN+rVV10 structures that the learned potential PET-MAD searched, at 0 K with static nuclei. One-shot HSE06 is HSE06's energy and levels on r²SCAN+rVV10's orbitals, without self-consistency. It hasn't been checked against measurements. A search with twice the effort, from another seed, found a lower form, by over 0.02 J/m², in 3 of 34 films with an ending or moved ions that keep their phase. The largest gain was 0.09 J/m², or 8% of their mean surface energy. The records give the forms so found, but a film with no such start may have missed as much."], "members": [{"member": "n = 1", "r²SCAN+rVV10": -2.019, "r²SCAN": -1.92, "PBEsol": -1.797, "LDA": -2.201, "one-shot HSE06": -1.728, "HSE06": -1.732}, {"member": "n = 2", "r²SCAN+rVV10": -2.115, "r²SCAN": -2.0, "PBEsol": -1.871, "LDA": -2.284, "one-shot HSE06": -1.815, "HSE06": -1.818}], "agreement": {"margin": 0.03, "all methods": {"on_each_member's_sign": {"agree": 2, "disagree": 0}, "on_each_pair's_order": {"agree": 1, "disagree": 0}}, "r²SCAN against r²SCAN+rVV10": {"on_each_member's_sign": {"agree": 2, "disagree": 0}, "on_each_pair's_order": {"agree": 1, "disagree": 0}, "mean_difference": 0.107, "mean_absolute_difference_as_percent_of_the_mean_size": 5.2, "mean_absolute_difference_in_changes_between_members_as_percent_of_their_mean_size": 16.7}, "PBEsol against r²SCAN+rVV10": {"on_each_member's_sign": {"agree": 2, "disagree": 0}, "on_each_pair's_order": {"agree": 1, "disagree": 0}, "mean_difference": 0.233, "mean_absolute_difference_as_percent_of_the_mean_size": 11.3, "mean_absolute_difference_in_changes_between_members_as_percent_of_their_mean_size": 22.9}, "LDA against r²SCAN+rVV10": {"on_each_member's_sign": {"agree": 2, "disagree": 0}, "on_each_pair's_order": {"agree": 1, "disagree": 0}, "mean_difference": -0.175, "mean_absolute_difference_as_percent_of_the_mean_size": 8.5, "mean_absolute_difference_in_changes_between_members_as_percent_of_their_mean_size": 13.5}, "one-shot HSE06 against r²SCAN+rVV10": {"on_each_member's_sign": {"agree": 2, "disagree": 0}, "on_each_pair's_order": {"agree": 1, "disagree": 0}, "mean_difference": 0.296, "mean_absolute_difference_as_percent_of_the_mean_size": 14.3, "mean_absolute_difference_in_changes_between_members_as_percent_of_their_mean_size": 9.4}, "HSE06 against r²SCAN+rVV10": {"on_each_member's_sign": {"agree": 2, "disagree": 0}, "on_each_pair's_order": {"agree": 1, "disagree": 0}, "mean_difference": 0.292, "mean_absolute_difference_as_percent_of_the_mean_size": 14.1, "mean_absolute_difference_in_changes_between_members_as_percent_of_their_mean_size": 10.4}}}, {"quantity": "the mean surface stress, in N/m", "methods_and_checks": ["Single points, in VASP unless another code is named, on r²SCAN+rVV10 structures that the learned potential PET-MAD searched, at 0 K with static nuclei. One-shot HSE06 is HSE06's energy and levels on r²SCAN+rVV10's orbitals, without self-consistency. It hasn't been checked against measurements. A search with twice the effort, from another seed, found a lower form, by over 0.02 J/m², in 3 of 34 films with an ending or moved ions that keep their phase. The largest gain was 0.09 J/m², or 8% of their mean surface energy. The records give the forms so found, but a film with no such start may have missed as much."], "members": [{"member": "n = 1", "r²SCAN+rVV10": 1.26}, {"member": "n = 2", "r²SCAN+rVV10": -1.1}]}]}